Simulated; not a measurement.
{"formula": "C12H15Cl2O4P", "space_group": "P2_1", "property": "relaxed structure and formation energy", "method": {"name": "r²SCAN+rVV10", "program": "dft", "known_error": "On molecular and organic crystals with hydrogen in our tests, none with a Hubbard U, it put 14 formation energies 0.1 eV per atom below their measured enthalpies, and made volumes 5% too small, on average. Its competing phases and elements may have used any of our builds. Put on one zero, their energies agreed within 0.13 meV per atom in nine of ten, but about one magnetic run in fifty ended in another state."}, "notes": ["The hull is built from a list of measured and predicted phases of these elements, in the same method. Most of those were relaxed by a learned potential and then loosely by DFT, which in a few left the potential's cell as it was.", "The formation energy leaves out zero-point energy, which matters with so much hydrogen.", "The cohesive energy is relative to free atoms, and not to free molecules.", "An organic compound can lie far above the hull and still keep, since its bonds change only over high barriers.", "The groups are judged by their atoms' distances, and leave out bonds to metals.", "A label such as C1 counts that element's sites, in the structure's order.", "The formation energy is relative to graphite, H₂ molecules, black P (measured enthalpies usually start from red P or else from white P, which lies higher), O₂ molecules and Cl₂ molecules.", "Our list of phases has no other structure of this formula, so none was compared.", "In a crystal of molecules, the gap in r²SCAN+rVV10 was typically 35 to 45% narrower than by G₀W₀ in our tests."], "values": {"formation_energy_eV_per_atom": -0.382, "energy_above_hull_meV_per_atom": 179, "cohesive_energy_eV_per_atom": 4.65, "band_gap_eV": 4.25, "gap_is_direct": false, "least_direct_gap_eV": 4.27, "density_g_per_cm3": 1.56, "volume_Å3_per_atom": 10.2, "magnetic_order": "none", "covalent_groups_of_non_metals_per_formula_unit": {"C12H15Cl2O4P": 1}, "dimensions_of_bonding": 0, "is_polar": true, "nearest_neighbours_Å": {"H–O": 0.99, "C–H": 1.08, "C–C": 1.39, "C–O": 1.42, "P–O": 1.48, "C–Cl": 1.73}, "neighbours": {"C1": "1 H at 1.10 Å, 1 O at 1.42 Å, 1 C at 1.50 Å (O–C–C 111°) and 1 P at 1.83 Å", "C2": "3 C (1 at 1.39, 1 at 1.40 and 1 at 1.50 Å)", "C3, C4 and C8": "1 H at 1.08 Å and 2 C at 1.39 to 1.40 Å (C–C–C 119 to 122°)", "C5 and C6": "2 C at 1.39 Å (121 to 122° apart) and 1 Cl at 1.73 Å", "C7 and C11": "2 H at 1.09 Å (109° apart), 1 O at 1.46 to 1.47 Å and 1 C at 1.52 Å (O–C–C 112°)", "C9 and C12": "3 H at 1.09 Å and 1 C at 1.53 Å", "C10": "4 C (2 at 1.52 and 2 at 1.53 Å)", "H1, H2, H4, H5, H6, H7, H8, H9, H10, H11, H12, H13, H14 and H15": "1 C at 1.08 to 1.10 Å", "H3": "1 O at 0.99 Å, facing 1 O at 1.65 Å (O–H···O 174°)", "P": "3 O (1 at 1.48 and 2 at 1.58 Å) and 1 C at 1.83 Å", "O1 and O4": "1 C at 1.46 to 1.47 Å and 1 P at 1.58 Å (C–O–P 121 to 122°)", "O2": "1 P at 1.48 Å", "O3": "1 H at 0.99 Å and 1 C at 1.42 Å", "Cl1 and Cl2": "1 C at 1.73 Å"}, "lowest_mixture_of_other_formulas": [{"formula": "C", "share_of_atoms": 0.279}, {"formula": "(H3O)Cl", "space_group": "R3m", "share_of_atoms": 0.235, "formation_energy_eV_per_atom": -0.969, "structure_is_from": "the Materials Project"}, {"formula": "C4H12PCl", "space_group": "P6_3mc", "share_of_atoms": 0.212, "formation_energy_eV_per_atom": -0.318, "structure_is_by_analogy": true}, {"formula": "H3PO4", "space_group": "P2_1/c", "share_of_atoms": 0.141, "formation_energy_eV_per_atom": -1.641, "structure_is_from": "the Materials Project"}, {"formula": "CH4", "space_group": "I-43m", "share_of_atoms": 0.132, "formation_energy_eV_per_atom": -0.258, "structure_is_from": "the Materials Project"}], "energy_above_that_mixture_meV_per_atom": 179}, "structure": {"cell": {"a": 6.932, "b": 9.623, "c": 10.419, "beta": 93.49}, "sites": [["C", "2a", 0.0147, 0, 0.3819], ["C", "2a", 0.0355, 0.5859, 0.7358], ["C", "2a", 0.0692, 0.2376, 0.0953], ["C", "2a", 0.1069, 0.1644, 0.2087], ["C", "2a", 0.1146, 0.7305, 0.9655], ["C", "2a", 0.2201, 0.5862, 0.7971], ["C", "2a", 0.2287, 0.9336, 0.6846], ["C", "2a", 0.2609, 0.6552, 0.9127], ["C", "2a", 0.311, 0.1395, 0.8234], ["C", "2a", 0.3736, 0.0502, 0.712], ["C", "2a", 0.3909, 0.1369, 0.5908], ["C", "2a", 0.4305, 0.4826, 0.2533], ["H", "2a", 0.0955, 0.4193, 0.6096], ["H", "2a", 0.18, 0.2993, 0.0537], ["H", "2a", 0.1891, 0.8412, 0.4015], ["H", "2a", 0.1722, 0.1902, 0.8006], ["H", "2a", 0.2046, 0.8768, 0.7724], ["H", "2a", 0.2509, 0.1656, 0.2553], ["H", "2a", 0.2765, 0.8614, 0.6123], ["H", "2a", 0.2956, 0.0749, 0.9086], ["H", "2a", 0.3192, 0.5611, 0.2327], ["H", "2a", 0.4047, 0.6518, 0.9591], ["H", "2a", 0.383, 0.4175, 0.3314], ["H", "2a", 0.418, 0.2204, 0.8465], ["H", "2a", 0.4514, 0.0767, 0.5144], ["H", "2a", 0.4409, 0.4177, 0.1678], ["H", "2a", 0.4799, 0.2287, 0.6103], ["P", "2a", 0.0144, 0.0988, 0.5316], ["O", "2a", 0.0388, 0.9868, 0.6419], ["O", "2a", 0.1622, 0.683, 0.4582], ["O", "2a", 0.2012, 0.9399, 0.3767], ["O", "2a", 0.2031, 0.1911, 0.5415], ["Cl", "2a", 0.1657, 0.8213, 0.107], ["Cl", "2a", 0.411, 0.5024, 0.7298]], "relaxed_in": "r²SCAN+rVV10", "before_relaxation": {"source": "a measured one from the Crystallography Open Database", "space_group": "P2_1", "cell": {"a": 7.026, "b": 9.944, "c": 10.646, "beta": 93.97}, "sites": [["C", "2a", 0.009, 0, 0.3837], ["C", "2a", 0.0374, 0.5832, 0.7326], ["C", "2a", 0.0711, 0.2301, 0.1063], ["C", "2a", 0.1049, 0.1572, 0.2144], ["C", "2a", 0.1093, 0.7289, 0.9537], ["C", "2a", 0.2166, 0.588, 0.7946], ["C", "2a", 0.2253, 0.9403, 0.683], ["C", "2a", 0.2552, 0.6592, 0.905], ["C", "2a", 0.3126, 0.1415, 0.8136], ["C", "2a", 0.3699, 0.0497, 0.7073], ["C", "2a", 0.3908, 0.1292, 0.5866], ["C", "2a", 0.4368, 0.4837, 0.2551], ["H", "2a", 0.0894, 0.4308, 0.6112], ["H", "2a", 0.1684, 0.2798, 0.0736], ["H", "2a", 0.182, 0.8581, 0.398], ["H", "2a", 0.1929, 0.1838, 0.7893], ["H", "2a", 0.212, 0.8903, 0.7601], ["H", "2a", 0.2272, 0.1571, 0.2539], ["H", "2a", 0.27, 0.8785, 0.6209], ["H", "2a", 0.3004, 0.0892, 0.8884], ["H", "2a", 0.3418, 0.5522, 0.2395], ["H", "2a", 0.3771, 0.6597, 0.9451], ["H", "2a", 0.4008, 0.4264, 0.322], ["H", "2a", 0.4087, 0.2092, 0.8297], ["H", "2a", 0.4425, 0.0711, 0.5242], ["H", "2a", 0.447, 0.4313, 0.1801], ["H", "2a", 0.48, 0.2025, 0.6037], ["P", "2a", 0.0188, 0.0987, 0.5283], ["O", "2a", 0.0391, 0.9938, 0.6376], ["O", "2a", 0.1503, 0.6843, 0.4641], ["O", "2a", 0.1888, 0.9352, 0.376], ["O", "2a", 0.2078, 0.1837, 0.5361], ["Cl", "2a", 0.1559, 0.8226, 0.0905], ["Cl", "2a", 0.4092, 0.5055, 0.7328]]}}, "measured": ["Measured at 298 K: a = 7.026 Å, b = 9.944 Å, c = 10.646 Å and β = 93.97° (Wang et al., Acta Crystallographica E, 2011; COD 2229611). The relaxed volume is 6.5% smaller. In the measured cell, the relaxed fractional coordinates put every atom but H within 0.19 Å of its measured place, and every H within 0.30 Å. A measured place of H is often rough, above all where it was found with X-rays, which hardly see H and put it too near the atom that it is bonded to."], "notes_on_the_results": {"notes": ["DFT reaches this structure both by itself and after a learned potential has taken the relaxation's first steps. No distortion of lower symmetry was looked for, except any that an order of spins or orbitals brings, so the crystal may be unstable against one.", "Its volume ends 7% smaller than in the measured structure from which it began. The calculation leaves out thermal and zero-point expansion.", "The strongest bonds, judged by their lengths, form separate C₁₂H₁₅PO₄Cl₂ groups, and the shortest contact between those is H–O at 1.65 Å. Between atoms other than H it is O–O at 2.63 Å.", "No moments survive from a start with parallel spins.", "The band gap is indirect, from a point near k = (0, 0.39, 0.5) to Γ. The least direct gap lies at Γ. Here k is in the reciprocal axes of the conventional cell."]}, "run_times": {"relaxation_and_ground_state": ["The learned potential PET-MAD, first guess at the structure, which DFT may not use (68 atoms): 55 s on 4 vCPUs (AMD EPYC).", "r²SCAN+rVV10 single point, 2 runs (68 atoms, 16 k-points, spin-polarised): 22 to 27 s each on 16 vCPUs (AMD EPYC).", "r²SCAN+rVV10 relaxation, 3 runs (68 atoms): from 34 s (12 k-points, 12 steps) to 60 s (60 k-points, 2 steps) on 16 vCPUs, summing to 2.2 min.", "r²SCAN+rVV10 single point with band energies, 2 runs (68 atoms, 16 k-points): 23 s (bands at 21 k-points) and 41 s (bands at 60 k-points) on 16 vCPUs (AMD EPYC).", "Together these used 69 vCPU-minutes."]}}